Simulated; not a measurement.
{"material": "Al(111) on ScN(001) (rock salt structure)", "family": "metal films on ceramics with which they would react", "design": {"metal": "Al(111)", "substrate": "ScN(001)"}, "interface": "Al(111) on ScN(001) (rock salt structure)", "metal_structure": "fcc", "model": "A clean film on a clean face, at 0 K. It is strained to a common cell with at least six of its atoms to a layer, and never to a smaller one or a multiple of that, even where the two lattices match, so it usually meets the face at many different sites. The work of adhesion is the work to part them, or twice the metal's surface energy if that is less. The contact angle follows from it by the Young–Dupré equation.", "method": "r²SCAN+rVV10 with PAW at 450 eV, in the DFT code. The learned potential PET-MAD searched for the face's reconstruction and the film's placing, and DFT relaxed the lowest that it found, with the ceramic's lower half held and the film's outer layers rigid. There is no dipole correction. Each material's crystal and surface energy, and an insulator's band edges, were calculated once beforehand, and aren't among this design's timed runs.", "check_against_measurements": {"summary": "This method failed its check. On 45 pairs that would react, changes in the work of adhesion were 1.3 J/m² from those of liquid drops, mostly read at second hand, where 0.45 was allowed and predicting none gives 0.94. Under half of the large changes had the right sign. The drops' works were divided by 0.78, for temperature. A real drop lies on the products of its reaction, while this film lies on the unreacted crystal. The angle was not scored, and the height and any barrier are unchecked.", "properties": {}}, "warnings": ["A barrier below about 1 eV may be no barrier at all, since r²SCAN's Fermi level stops near its own conduction edge, which lies up to 0.8 eV below HSE06's."], "caution": "Some of these results are doubtful; see the notes after them.", "work_of_adhesion_J_per_m2": 1.39, "work_to_part_J_per_m2": 1.39, "work_to_part_before_sides_relax_J_per_m2": 2.33, "work_to_part_by_PET_MAD_J_per_m2": 1.2, "given_back_as_sides_relax_J_per_m2": {"film": 0.84, "ceramic": 0.1}, "contact_angle_degrees": 70, "metal_surface_energy_J_per_m2": 1.03, "ceramic_surface_energy_mean_of_both_faces_J_per_m2": 1.58, "first_layer_above_highest_ceramic_atom_angstrom": 2.44, "first_layer_to_nearest_ceramic_atom": {"Al–Sc": {"least_angstrom": 2.83, "mean_angstrom": 3.04, "film_atoms": 15, "film_atoms_near_the_least": 12, "near_means_within_angstrom": 0.35}, "Al–N": {"least_angstrom": 1.93, "mean_angstrom": 2.72, "film_atoms": 15, "film_atoms_near_the_least": 8, "near_means_within_angstrom": 0.35}}, "in_the_top_angstrom_of_a_cell_of_the_bare_face": "1 N and 1 Sc", "area_angstrom2": 100.8, "film_principal_strains": [0.0065, -0.0315], "angle_as_laid_between_film_shortest_in_plane_bond_and_face_shortest_repeat_degrees": 4.4, "k_mesh": [3, 3, 1], "electron_barrier_with_HSE06_edges_eV": -0.42, "ceramic_HSE06_gap_on_its_mesh_eV": 0.91, "barrier_range_over_the_middle_atoms_eV": 0.46, "barrier_definition": "The bulk's HSE06 conduction edge, lined up on the electrostatic potential at the slab's middle atoms, less the slab's r²SCAN+rVV10 Fermi level. The range is the span of those atoms' line-ups. That span is between single sites of a thin, relaxed slab, and isn't the mean's error. In 173 test designs the innermost atoms alone moved the mean by at most about 0.25 eV.", "bulk_HSE06_and_r2SCAN_edges_seconds_on_16_CPUs": 4, "crystals": ["ScN is indexed in Fm-3m, with a = 4.489 Å, as DFT relaxed it. It started from the Crystallography Open Database's entry 1539297, which PET-MAD relaxed first."], "structure_relaxed_by_PET_MAD": {"cell_angstrom": [[3.174, 9.523, 0.0], [-9.523, 3.174, 0.0], [0.0, 0.0, 27.66]], "elements": ["Sc", "Sc", "Sc", "Sc", "Sc", "Sc", "Sc", "Sc", "Sc", "Sc", "N", "N", "N", "N", "N", "N", "N", "N", "N", "N", "Sc", "Sc", "Sc", "Sc", "Sc", "Sc", "Sc", "Sc", "Sc", "Sc", "N", "N", "N", "N", "N", "N", "N", "N", "N", "N", "Sc", "Sc", "Sc", "Sc", "Sc", "Sc", "Sc", "Sc", "Sc", "Sc", "N", "N", "N", "N", "N", "N", "N", "N", "N", "N", "Sc", "Sc", "Sc", "Sc", "Sc", "Sc", "Sc", "Sc", "Sc", "Sc", "N", "N", "N", "N", "N", "N", "N", "N", "N", "N", "Al", "Al", "Al", "Al", "Al", "Al", "Al", "Al", "Al", "Al", "Al", "Al", "Al", "Al", "Al", "Al", "Al", "Al", "Al", "Al", "Al", "Al", "Al", "Al", "Al", "Al", "Al", "Al", "Al", "Al", "Al", "Al", "Al", "Al", "Al", "Al", "Al", "Al", "Al", "Al", "Al", "Al", "Al", "Al", "Al", "Al", "Al", "Al", "Al", "Al", "Al", "Al", "Al", "Al", "Al", "Al", "Al", "Al", "Al", "Al"], "positions_angstrom": [[-4.761, 4.761, 5.506], [-4.761, 7.936, 5.506], [-4.761, 11.11, 5.506], [-1.587, 4.761, 5.506], [-1.587, 7.936, 5.506], [-4.761, 1.587, 5.506], [-7.936, 4.761, 5.506], [-7.936, 7.936, 5.506], [1.587, 7.936, 5.506], [-1.587, 1.587, 5.506], [-6.349, 3.175, 5.5], [-6.349, 6.349, 5.5], [-6.349, 9.523, 5.5], [-3.174, 3.175, 5.5], [-3.174, 6.349, 5.5], [-3.174, 9.523, 5.5], [-0.0, 0.0, 5.5], [-0.0, 3.175, 5.5], [-0.0, 6.349, 5.5], [-0.0, 9.523, 5.5], [-6.349, 3.174, 7.69], [-6.349, 6.349, 7.69], [-6.349, 9.523, 7.69], [-3.174, 3.174, 7.69], [-3.174, 6.349, 7.69], [-3.174, 9.523, 7.69], [0.0, 0.0, 7.69], [0.0, 3.174, 7.69], [0.0, 6.349, 7.69], [-0.0, 9.523, 7.69], [-4.762, 4.762, 7.69], [-4.762, 7.936, 7.69], [-4.762, 11.11, 7.69], [-1.587, 4.762, 7.69], [-1.587, 7.936, 7.69], [-4.762, 1.587, 7.69], [-7.936, 4.762, 7.69], [1.587, 4.762, 7.69], [1.587, 7.936, 7.69], [-1.587, 1.587, 7.69], [-4.758, 4.759, 9.917], [-4.761, 7.934, 9.914], [-4.756, 11.118, 9.926], [-1.589, 4.772, 9.909], [-1.591, 7.943, 9.932], [-4.759, 1.584, 9.916], [-7.936, 4.759, 9.91], [1.582, 4.742, 9.916], [1.583, 7.939, 9.893], [-1.59, 1.604, 9.901], [-6.355, 3.159, 9.978], [-6.361, 6.352, 9.962], [-6.349, 9.519, 9.939], [-3.173, 3.182, 9.956], [-3.168, 6.365, 9.979], [-3.172, 9.522, 9.992], [0.013, -0.006, 9.953], [0.007, 3.186, 9.961], [-0.006, 6.35, 9.95], [-0.01, 9.52, 9.951], [-6.302, 3.2, 12.16], [-6.332, 6.298, 12.145], [-6.379, 9.528, 12.07], [-3.154, 3.194, 12.143], [-3.232, 6.314, 12.171], [-3.177, 9.516, 12.181], [-9.583, 3.214, 12.111], [-0.042, 3.139, 12.155], [0.005, 6.354, 12.105], [0.084, 9.568, 12.126], [-4.767, 4.761, 12.073], [-4.778, 7.934, 12.22], [-4.77, 11.102, 12.222], [-1.598, 4.773, 12.227], [-1.576, 7.946, 12.241], [-4.738, 1.592, 12.225], [-7.941, 4.749, 12.218], [1.579, 4.743, 12.205], [1.596, 7.947, 12.147], [-1.58, 1.599, 12.053], [-4.833, 14.214, 14.148], [-5.081, 11.11, 14.163], [-1.902, 17.616, 14.143], [-2.754, 15.336, 15.304], [-6.934, 15.323, 15.264], [-8.689, 13.25, 15.229], [-7.938, 10.924, 14.113], [-4.789, 17.568, 14.17], [-9.919, 16.398, 15.292], [-10.95, 14.189, 14.134], [-10.83, 11.118, 14.181], [-7.776, 17.612, 14.17], [-3.144, 12.534, 15.393], [-12.743, 12.68, 15.382], [-9.632, 19.212, 15.361], [-4.407, 14.974, 17.466], [-4.67, 12.214, 17.552], [-4.927, 9.501, 17.536], [-1.835, 16.322, 17.611], [-6.618, 16.53, 17.576], [-6.917, 13.681, 17.484], [-7.141, 11.014, 16.76], [-4.132, 17.691, 16.827], [-8.946, 17.935, 17.572], [-9.199, 15.164, 17.538], [-9.461, 12.398, 17.594], [-6.373, 19.219, 17.557], [-11.524, 16.746, 17.564], [-11.769, 13.967, 17.539], [-11.936, 11.166, 17.501], [-3.422, 16.329, 19.857], [-3.634, 13.578, 19.857], [-3.846, 10.827, 19.857], [-4.057, 8.076, 19.857], [-5.75, 17.811, 19.857], [-5.962, 15.06, 19.857], [-6.173, 12.309, 19.857], [-6.385, 9.558, 19.857], [-8.078, 19.292, 19.857], [-8.29, 16.541, 19.857], [-8.501, 13.79, 19.857], [-8.713, 11.039, 19.857], [-10.618, 18.022, 19.857], [-10.829, 15.271, 19.857], [-11.041, 12.52, 19.857], [-5.256, 13.649, 22.16], [-5.468, 10.898, 22.16], [-2.505, 17.67, 22.16], [-2.717, 14.919, 22.16], [-7.584, 15.13, 22.16], [-7.796, 12.379, 22.16], [-8.007, 9.628, 22.16], [-5.045, 16.4, 22.16], [-9.912, 16.612, 22.16], [-10.124, 13.86, 22.16], [-10.335, 11.109, 22.16], [-7.373, 17.881, 22.16], [-2.928, 12.168, 22.16], [-12.663, 12.591, 22.16], [-9.7, 19.363, 22.16]]}, "structure_relaxed_by_DFT": {"cell_angstrom": [[3.174, 9.523, 0.0], [-9.523, 3.174, 0.0], [0.0, 0.0, 27.66]], "elements": ["Sc", "Sc", "Sc", "Sc", "Sc", "Sc", "Sc", "Sc", "Sc", "Sc", "N", "N", "N", "N", "N", "N", "N", "N", "N", "N", "Sc", "Sc", "Sc", "Sc", "Sc", "Sc", "Sc", "Sc", "Sc", "Sc", "N", "N", "N", "N", "N", "N", "N", "N", "N", "N", "Sc", "Sc", "Sc", "Sc", "Sc", "Sc", "Sc", "Sc", "Sc", "Sc", "N", "N", "N", "N", "N", "N", "N", "N", "N", "N", "Sc", "Sc", "Sc", "Sc", "Sc", "Sc", "Sc", "Sc", "Sc", "Sc", "N", "N", "N", "N", "N", "N", "N", "N", "N", "N", "Al", "Al", "Al", "Al", "Al", "Al", "Al", "Al", "Al", "Al", "Al", "Al", "Al", "Al", "Al", "Al", "Al", "Al", "Al", "Al", "Al", "Al", "Al", "Al", "Al", "Al", "Al", "Al", "Al", "Al", "Al", "Al", "Al", "Al", "Al", "Al", "Al", "Al", "Al", "Al", "Al", "Al", "Al", "Al", "Al", "Al", "Al", "Al", "Al", "Al", "Al", "Al", "Al", "Al", "Al", "Al", "Al", "Al", "Al", "Al"], "positions_angstrom": [[-4.761, 4.761, 5.506], [-4.761, 7.936, 5.506], [-4.761, 11.11, 5.506], [-1.587, 4.761, 5.506], [-1.587, 7.936, 5.506], [-4.761, 1.587, 5.506], [-7.936, 4.761, 5.506], [-7.936, 7.936, 5.506], [1.587, 7.936, 5.506], [-1.587, 1.587, 5.506], [-6.349, 3.175, 5.5], [-6.349, 6.349, 5.5], [-6.349, 9.523, 5.5], [-3.174, 3.175, 5.5], [-3.174, 6.349, 5.5], [-3.174, 9.523, 5.5], [-0.0, 0.0, 5.5], [-0.0, 3.175, 5.5], [-0.0, 6.349, 5.5], [-0.0, 9.523, 5.5], [-6.349, 3.174, 7.69], [-6.349, 6.349, 7.69], [-6.349, 9.523, 7.69], [-3.174, 3.174, 7.69], [-3.174, 6.349, 7.69], [-3.174, 9.523, 7.69], [0.0, 0.0, 7.69], [0.0, 3.174, 7.69], [0.0, 6.349, 7.69], [0.0, 9.523, 7.69], [-4.762, 4.762, 7.69], [-4.762, 7.936, 7.69], [-4.762, 11.11, 7.69], [-1.587, 4.762, 7.69], [-1.587, 7.936, 7.69], [-4.762, 1.587, 7.69], [-7.936, 4.762, 7.69], [1.587, 4.762, 7.69], [1.587, 7.936, 7.69], [-1.587, 1.587, 7.69], [-4.757, 4.755, 9.924], [-4.756, 7.93, 9.926], [-4.748, 11.12, 9.938], [-1.593, 4.769, 9.924], [-1.593, 7.941, 9.939], [-4.756, 1.587, 9.931], [-7.932, 4.755, 9.924], [1.584, 4.738, 9.921], [1.588, 7.938, 9.902], [-1.586, 1.604, 9.905], [-6.352, 3.162, 9.974], [-6.362, 6.346, 9.954], [-6.352, 9.518, 9.936], [-3.169, 3.182, 9.954], [-3.167, 6.36, 9.972], [-3.168, 9.522, 9.984], [0.011, -0.005, 9.952], [0.005, 3.181, 9.96], [-0.0, 6.347, 9.954], [-0.002, 9.523, 9.946], [-6.299, 3.197, 12.175], [-6.331, 6.299, 12.133], [-6.369, 9.524, 12.051], [-3.153, 3.192, 12.149], [-3.23, 6.319, 12.173], [-3.168, 9.518, 12.171], [-9.573, 3.208, 12.108], [-0.034, 3.148, 12.15], [0.016, 6.352, 12.087], [0.082, 9.56, 12.106], [-4.762, 4.761, 12.081], [-4.775, 7.935, 12.178], [-4.764, 11.098, 12.201], [-1.586, 4.782, 12.214], [-1.559, 7.949, 12.224], [-4.733, 1.589, 12.207], [-7.939, 4.747, 12.21], [1.583, 4.743, 12.208], [1.596, 7.933, 12.143], [-1.576, 1.593, 12.064], [-4.848, 14.234, 14.152], [-5.063, 11.08, 14.133], [-1.883, 17.603, 14.097], [-2.699, 15.25, 15.22], [-7.023, 15.32, 15.204], [-8.655, 13.189, 15.187], [-7.864, 10.888, 14.144], [-4.717, 17.537, 14.194], [-10.046, 16.52, 15.231], [-10.924, 14.17, 14.126], [-10.836, 11.118, 14.156], [-7.804, 17.631, 14.16], [-3.183, 12.475, 15.357], [-12.738, 12.668, 15.333], [-9.634, 19.266, 15.328], [-4.496, 14.977, 17.4], [-4.744, 12.223, 17.538], [-4.957, 9.491, 17.52], [-1.945, 16.325, 17.588], [-6.736, 16.52, 17.574], [-7.013, 13.707, 17.504], [-7.244, 10.966, 17.353], [-4.262, 17.736, 17.004], [-9.081, 17.946, 17.575], [-9.308, 15.187, 17.51], [-9.582, 12.438, 17.574], [-6.552, 19.224, 17.512], [-11.643, 16.749, 17.577], [-11.876, 13.984, 17.556], [-12.047, 11.191, 17.535], [-3.54, 16.335, 19.838], [-3.752, 13.584, 19.838], [-3.963, 10.832, 19.838], [-4.175, 8.081, 19.838], [-5.868, 17.816, 19.838], [-6.08, 15.065, 19.838], [-6.291, 12.314, 19.838], [-6.503, 9.563, 19.838], [-8.196, 19.297, 19.838], [-8.407, 16.546, 19.838], [-8.619, 13.795, 19.838], [-8.831, 11.044, 19.838], [-10.735, 18.028, 19.838], [-10.947, 15.277, 19.838], [-11.158, 12.526, 19.838], [-5.374, 13.654, 22.141], [-5.586, 10.903, 22.141], [-2.623, 17.675, 22.141], [-2.835, 14.924, 22.141], [-7.702, 15.136, 22.141], [-7.914, 12.384, 22.141], [-8.125, 9.633, 22.141], [-5.162, 16.405, 22.141], [-10.03, 16.617, 22.141], [-10.241, 13.866, 22.141], [-10.453, 11.115, 22.141], [-7.49, 17.887, 22.141], [-3.046, 12.173, 22.141], [-12.781, 12.596, 22.141], [-9.818, 19.368, 22.141]]}, "notes_on_the_results": {"known_limit": "The size of a negative barrier is unsure. Such a value says only that this method finds no barrier, with r²SCAN+rVV10's Fermi level above even HSE06's bulk conduction edge. Electrons can then enter the ceramic and bend its bands over 1 to 3 nm, so the value depends on the depth at which it's read, which here is the middle of a thin slab. On TiO₂ and titanates, and less so on NaTaO₃ and WO₃, a negative value may come more from the line-up than from bending, as it depends on which atoms place the edge. Which atoms place the edge correctly wasn't established.", "warnings": ["The first layer's atoms have moved sideways against one another by 0.6 Å in rms, so that layer has turned or rearranged under the rest of the film, and the results are for that structure. In PET-MAD this placing takes 1.20 J/m² to part, against a median of 1.10 for all 16.", "The first layer has been pulled out of shape. For 2 of its 15 Al, the nearest atom of the film's other layers is 3.66 to 3.70 Å away, against 2.79 Å as it was laid. Parting the film just behind that layer wasn't calculated.", "With so narrow a gap in HSE06, the slab probably has next to none in r²SCAN, so the barrier means little.", "By PET-MAD's energies of known phases, these two would react, by 0.12 eV an atom. This is their contact before any new phase has grown."]}, "run_times": ["search of a film's placings with PET-MAD (140 atoms): 130 s on 16 vCPUs (AMD EPYC).", "r²SCAN+rVV10 relaxation of a slab, 6 runs (60 to 140 atoms): 99 to 1,257 s each on 16 vCPUs (AMD EPYC, Intel Xeon).", "r²SCAN+rVV10 levels of a slab (140 atoms): 169 s on 16 vCPUs (Intel Xeon)."]}